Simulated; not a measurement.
{"formula": "Y2Pt4In3Ge", "space_group": "P-4m2", "property": "optical response and colour of a metal", "method": {"name": "r²SCAN", "program": "dft", "known_error": "In our tests on 21 metals, its reflectance near 633 nm missed the measured one by 4 percentage points in the median, but by 19 to 28 in copper, TiN and AuAl₂, and in an earlier test by 38 in VN."}, "notes": ["The spectrum is that of independent particles, without local fields or spin–orbit coupling. The free electrons' damping isn't calculated, but taken as 0.1 eV. The transitions between bands are smeared by 0.1 eV, and their lifetimes, which would smooth peaks and dips, are left out.", "A reflectance is a flat surface's at normal incidence, and the colour is that of its mirror reflection in daylight. They and ε are means over polarisations. The film is free-standing and has that mean ε, and the sunlight is AM1.5G. The sphere is far smaller than the wavelength, and a value for a range is a mean over photon energy.", "The lowest plasmon is taken as the first energy at which ε₁ rises through zero with an ε₂ under 2, or under 5 if that zero is sharp. The strongest peak of energy loss can lie far higher. Over 8 eV ε₁ often grazes zero, so the plasmon can be many eV wide, and another zero could have counted. Its energy hasn't been tested against measurement."], "caution": "The crystal's structure or ground state is in some doubt; see the notes after the results.", "values": {"unscreened_plasma_energy_of_free_electrons_eV": 3.81, "least_unscreened_plasma_energy_over_polarisations_eV": 2.29, "polarisation_of_plasmon_and_onset": "across c", "lowest_plasmon_eV": 13.34, "interband_onset_eV": null, "reflectance_percent": {"450 nm": 46, "550 nm": 51, "633 nm": 61, "650 nm": 62}, "permittivity_at_633_nm": {"ε1": -7.2, "ε2": 17}, "interband_ε2": {"0.5 eV": 58, "0.75 eV": 56, "1 eV": 36, "1.25 eV": 33, "1.5 eV": 26, "2 eV": 15, "3 eV": 10, "5 eV": 8.0}, "plasmonic_quality_−ε1/ε2_at_633_nm": 0.43, "colour_CIELAB": {"L*": 78, "a*": 4, "b*": 6, "C*": 7}, "sunlight_absorbed_by_an_opaque_piece_percent": 41, "daylight_through_a_10_nm_film_percent": 31, "width_of_hyperbolic_range_eV": 0.0, "absorption_of_a_small_sphere_in_water_um2_per_um3": {"400 to 700 nm": 20, "700 to 1350 nm": 4.9}, "mean_interband_ε2_from_800_to_2500_nm": 41}, "structure": {"cell": {"a": 4.159, "c": 11.975}, "sites": [["Y", "2g", 0, 0.5, 0.2719], ["Pt", "1a", 0, 0, 0], ["Pt", "1b", 0.5, 0.5, 0], ["Pt", "2g", 0, 0.5, 0.6433], ["In", "1c", 0.5, 0.5, 0.5], ["In", "2g", 0, 0.5, 0.8614], ["Ge", "1d", 0, 0, 0.5]], "relaxed_in": "r²SCAN", "starting_structure": "a guess, made by putting other elements into a known structure and scaling its cell"}, "ground_state": {"method": "r²SCAN", "program": "dft", "energy_above_hull_meV_per_atom": 203, "magnetic_order": "none"}, "notes_on_the_results": {"notes": ["The free electrons' plasma energy is 3.81 eV (4.4 across c and 2.3 along c). The plasmon is given for light polarised across c, where the crystal conducts best. That polarisation's ε₁ first rises through zero at 3.38 eV, but with an ε₂ of 8.4 that is too damped to count as a plasmon. The lowest zero that is sharp, or has little loss, is the plasmon at 13.34 eV.", "Up to 8 eV, the mean ε₂ of the transitions between bands has a local peak of 60 at 0.6 eV. For light polarised across c, the ε₂ of the transitions between bands is already over 1 at 0.3 eV, the lowest energy that is looked at, so no onset is given. A clear window, in which it stays under 1 just above the plasmon, is looked for only where the plasmon lies under 5 eV.", "The absorption of a small sphere of it in water has no strong, clear peak between 0.5 and 5 eV, but rises to 60 μm² per μm³ by 5 eV. The sphere's plasmon needs ε₁ near −3.5 and a small ε₂.", "From 0.3 eV, the lowest energy that is looked at, to 1.29 eV, ε₁ is negative for one polarisation and positive for another, and that is the widest of several such stretches. But to count as hyperbolic it has to be larger in size than ε₂ in both, and no such range is 0.05 eV wide. Within that stretch it comes nearest at 0.34 eV, where ε is −85 + 86i across c and 36 + 77i along c.", "The remaining notes are on the crystal's structure and ground state.", "The crystal's relaxation moved far from the starting structure."]}, "run_times": {"this_property": ["r²SCAN single point with independent-particle optics (10 atoms, 288 k-points, 166 bands, k·p interpolation between the k-points): 1.7 min on 4 vCPUs (AMD EPYC)."]}}